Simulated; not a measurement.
{"formula": "CaV2O6", "space_group": "C2/m", "property": "point defect", "of": {"defect": "Li on Ca's site"}, "method": {"name": "DD-RSH-CAM supercell at one k-point, with the atoms held where r²SCAN left them after a search in PBEsol, and corrected for its size", "program": "VASP 6.6.1, with our DFT code for the band gap and the permittivities, and pydefect 0.10.1 for the correction", "known_error": "Four deep acceptors' levels were 0.4 to 1.2 eV deeper than measured."}, "notes": ["Charges from +1 to −1 were calculated, in a supercell of 54 atoms whose images lie 9.5 Å apart. There, at one mean-value k-point, away from Γ, VASP relaxed eleven defect structures with PBEsol, and then, with r²SCAN, the best at each charge that the defect held. A relaxation stops, often at its first step in the second functional, once it is predicted to gain under 4 meV more in the first or 8 meV in the second, and that gain is counted. One that runs out of steps may have up to 50 meV left. The size correction (after Kumagai and Oba) uses a static permittivity of 7.4 to 17.5 by axis.", "VASP then ran DD-RSH-CAM on three of the defect's structures and on the perfect cell, with the atoms held. Those are the states that were stable in r²SCAN or might become so, and the hybrid hasn't tested any other charge. The valence-band top is the perfect cell's highest level, moved by r²SCAN's step from its k-point to the true top, and the gap of 6.4 eV is DD-RSH-CAM's by our DFT code. DD-RSH-CAM's share of exact exchange falls from 100% at short range to 27% at long range, which is the inverse of the crystal's electronic permittivity, and is half way between at 0.4 Å. Where a band edge is made of d levels whose shell isn't full, DD-RSH-CAM's gap can be far too wide: by 1 to 3 eV in the monoxides from MnO to NiO (Liu et al., 2020, J. Phys.: Condens. Matter 32, 015502). In our tests it is 0.7 eV too wide in TiO₂, whose shell is empty, and in LiCoO₂, whose cobalt has no moment, it is 6.5 eV where HSE06 gives 4.2.", "Only the nearest neighbours are listed, so longer bonds may be left out.", "The remaining notes are on the crystal's structure and ground state.", "A crystal with this formula and space group has been made, but this one began from another, predicted structure, and needn't have the same arrangement of atoms.", "In our tests on thirteen oxides of pentavalent V, the gap in r²SCAN was from 13% narrower than the measured one to 30% wider, and more often wider."], "caution": "Some of these results are doubtful; see the notes after them.", "values": {"host_band_gap_eV": 6.41, "stable_charges": [0, -1], "further_charges_may_be_stable": true, "transition_levels": [{"charges": "0/-1", "above_valence_band_eV": 2.25, "below_conduction_band_eV": 4.16}]}, "structure": {"cell": {"a": 10.111, "b": 3.636, "c": 7.131, "beta": 103.51}, "sites": [["Ca", "2a", 0, 0, 0], ["V", "4i", 0.2362, 0, 0.6712], ["O", "4i", 0.0901, 0, 0.7282], ["O", "4i", 0.246, 0, 0.3964], ["O", "4i", 0.36, 0, 0.874]], "relaxed_in": "r²SCAN", "starting_structure": "a calculated one from the Alexandria database"}, "ground_state": {"method": "r²SCAN", "program": "our DFT code", "energy_above_hull_meV_per_atom": 0, "magnetic_order": "none"}, "notes_on_the_results": {"notes": ["As the Fermi level rises through the gap, the defect's charge goes from 0 to −1. (0/−1) lies 2.25 eV above the valence-band top and 4.16 eV below the conduction-band bottom. No positive state was found to be stable in the gap (but no starting structure put a second hole into the first one's distortion).", "Counting from the valence-band top, the study from r²SCAN's energies, in HSE06's gap of 4.5 eV, has (0/−1) at 1.06 eV. That puts (0/−1) 3.45 eV below HSE06's conduction-band bottom. That study's energy at a charge of 0 isn't plain r²SCAN's, whose self-interaction tends to spread a carrier. The trapped hole's energy is taken from its orbital, as calculated in the same structure without that carrier.", "At a charge of −1, it has 6 O at 2.19 to 2.35 Å, where Ca had 6 O at 2.34 Å. At a charge of 0, with one unpaired electron and 93% of the atoms' spin on two O and one V, it has 6 O at 2.10 to 2.47 Å, where Ca had 6 O at 2.34 Å.", "At a charge of 0, DD-RSH-CAM leaves a force of 2.1 eV/Å, net of any in the perfect cell, on an atom, so that state might gain up to some tenths of an eV by relaxing. With self-interaction taken out, the study in r²SCAN traps a hole 1.06 eV from the valence-band top, at a charge of 0. Methods can differ by half an eV or more on such a carrier, even on one structure."]}, "run_times": {"this_property": ["Our DFT code, r²SCAN DFPT permittivity and Born charges with their ground state (9 atoms, 100 k-points, further k-points of its own for the field's response): 11 s on 16 vCPUs (AMD EPYC).", "Our DFT code, RPA@r²SCAN dielectric matrix at one q-point with its ground state (9 atoms, 9 k-points, 1,144 empty bands, 150 eV screening cutoff): 22 s on 16 vCPUs (Intel Xeon).", "Our DFT code, DD-RSH-CAM single point (9 atoms, 50 k-points): 41 s on 16 vCPUs (Intel Xeon).", "Our DFT code, DD-RSH-CAM's screened stand-in single point with band energies (9 atoms, 50 k-points, bands at 4 k-points): 41 s on 16 vCPUs (Intel Xeon).", "Our DFT code, r²SCAN single point (9 atoms, 100 k-points): 7 s on 4 vCPUs (AMD EPYC).", "Our DFT code, HSE06 single point with band energies (9 atoms, 50 k-points, bands at 4 k-points): 43 s on 16 vCPUs (AMD EPYC).", "Our DFT code, r²SCAN single point with band energies (9 atoms, 162 k-points, bands at 4 k-points): 7 s on 4 vCPUs (AMD EPYC).", "Our DFT code, r²SCAN DFPT Γ-point phonons, permittivity and Born charges with their ground state (9 atoms, 100 k-points, further k-points of its own for the field's response): 17 s on 16 vCPUs (AMD EPYC).", "pydefect, finite-size charge corrections, 18 runs: 2 to 3 s each on 4 vCPUs, summing to 38 s.", "Its runs, timed or not, include those on the perfect crystal, and the semilocal search for the defect's structures."]}}